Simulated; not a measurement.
{"formula": "BiTeCl", "space_group": "P6_3mc", "property": "relaxed structure and ground state", "method": {"name": "SCAN", "program": "VASP 6.6.1", "in_general": "The crystal is relaxed with density functional theory in VASP, a plane-wave PAW code, using SCAN, a meta-GGA functional, with spin. DFT starts from a learned potential's guess (PET-MAD or PET-OMat) where that lies near the starting structure, and from the starting structure too where the guess goes far. A few collinear magnetic orders are tried wherever a moment survives, and the relaxation keeps the starting symmetry unless such an order lowers it. All this is at 0 K, for perfectly ordered crystals, without zero-point energy, spin–orbit coupling, a Hubbard U or long-range dispersion forces. VASP gives the energies, forces and stresses, and our own optimiser moves the atoms and the cell, with the stress corrected for the finite cutoff.", "caveats": ["Spin–orbit coupling, which is left out, may narrow or close this gap. In our tests on 266 insulators with bismuth, pooled over methods from PBE and r²SCAN to hybrids and G₀W₀, it took 0.45 eV off the gap in the median, and up to 1.7."]}, "structure": {"cell": {"a": 4.259, "c": 12.922}, "sites": [["Bi", "2b", "1/3", "2/3", 0], ["Te", "2b", "1/3", "2/3", 0.365], ["Cl", "2a", 0, 0, 0.1314]], "relaxed_in": "SCAN", "starting_structure": "a calculated one from the Materials Project", "before_relaxation": {"space_group": "P6_3mc", "cell": {"a": 4.284, "c": 13.09}, "sites": [["Bi", "2b", "1/3", "2/3", 0], ["Te", "2b", "1/3", "2/3", 0.3668], ["Cl", "2a", 0, 0, 0.126]]}}, "values": {"volume_Å3_per_atom": 33.84, "density_g_per_cm3": 6.09, "formation_energy_eV_per_atom": -0.594, "band_gap_eV": 1.4, "least_direct_gap_eV": 1.43, "magnetic_order": "none"}, "notes_on_the_results": {"notes": ["Relaxed BiTeCl: space group P6_3mc, 6 atoms in the primitive cell, 33.84 Å³ per atom, 6.09 g/cm³", "Neighbours: Bi has 3 Cl at 2.99 Å and 3 Te at 3.01 Å. Te has 3 Bi at 3.01 Å. Cl has 3 Bi at 2.99 Å.", "The strongest bonds, judged by their lengths, form layers, and the shortest contact between those is Te–Cl at 3.89 Å.", "Formation energy: −0.594 eV per atom, from rhombohedral Bi (space group R-3m), trigonal Te (space group P3_121) and Cl₂ molecules.", "Magnetism: no moments survive from a start with parallel spins.", "Band gap (SCAN): 1.40 eV, indirect, from a point near k = (0.05, 0.02, 0) to Γ. At their nearest, the two edges' k-points lie 0.10 Å⁻¹ apart. The least direct gap is 1.43 eV, at Γ. Spin–orbit coupling, which is left out, may narrow or close this gap. In our tests on 266 insulators with bismuth, pooled over methods from PBE and r²SCAN to hybrids and G₀W₀, it took 0.45 eV off the gap in the median, and up to 1.7. Here k is in the reciprocal axes of the conventional cell."]}, "run_times": {"this_calculation": ["VASP, SCAN single point (6 atoms, 50 k-points, spin-polarised, light settings): 98 s on 4 vCPUs (AMD EPYC).", "The learned potential PET-OMat, finite-difference Hessian to precondition DFT's relaxation, 2 runs (6 atoms): 7 to 9 s each on 4 vCPUs (AMD EPYC).", "VASP, SCAN relaxation, 2 runs (6 atoms): 5.2 min (147 k-points, 4 steps) and 9.7 min (50 k-points, 10 steps) on 4 vCPUs (AMD EPYC).", "VASP, SCAN single point with band energies, 3 runs (6 atoms, 54 k-points): from 2.5 min (bands at 14 k-points) to 7.5 min (bands at 80 k-points) on 4 vCPUs (AMD EPYC), summing to 13 min.", "Together these used 2.0 vCPU-hours."]}}